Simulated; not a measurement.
{"formula": "TaNiTe2", "space_group": "P2_1/c", "property": "electric field gradients and quadrupole couplings", "method": {"name": "r²SCAN+rVV10", "program": "our DFT code", "known_error": "In our tests on 74 crystals, 83 quadrupole couplings of various elements lay typically 10% from the measured ones, and within 25% four times in five, though small ones can be far off."}, "notes": ["The gradients are for atoms at rest. Vzz is the tensor's principal value of largest size. A coupling is the size of eQVzz/h, for the isotope's tabulated quadrupole moment Q (Stone, IAEA, INDC(NDS)-0833, 2021). A site's number counts its element's sites in the structure's order.", "Spin–orbit coupling is left out, which can move the gradients at and beside Ta and Te. In our tests it moved some heavy elements' by next to nothing, and Bi's in Bi₂Se₃ by over half.", "The gradient at Ni is less sure than the known error says. In our repeats of gradients over 0.3 × 10²¹ V/m² that passed our other checks, our DFT code's and VASP's sizes differed by over a quarter at 17 of 48 sites of Ni and 12 of 44 of Ir, against 4% of all others."], "caution": "Some of these results are doubtful; see the notes after them.", "structure": {"cell": {"a": 8.325, "b": 6.244, "c": 7.884, "beta": 117.76}, "sites": [["Ni", "4e", 0.1163, 0.1436, 0.0578], ["Ta", "4e", 0.0078, 0.5076, 0.8001], ["Te", "4e", 0.222, 0.75, 0.1216], ["Te", "4e", 0.3151, 0.2491, 0.9062]], "relaxed_in": "r²SCAN+rVV10", "starting_structure": "a calculated one from the Open Quantum Materials Database"}, "values": {"sites": {"Ni": {"Vzz_1e21_V_per_m2": 1.86, "asymmetry": 0.46, "Vzz_axis": "at 82° to its shortest bond (to Ni)", "isotope": "61Ni", "quadrupole_coupling_size_MHz": 7.29, "highest_NQR_line_MHz": 3.77}, "Ta": {"Vzz_1e21_V_per_m2": 17.4, "asymmetry": 0.18, "isotope": "181Ta", "quadrupole_coupling_size_MHz": 1336, "highest_NQR_line_MHz": 285}, "Te1": {"Vzz_1e21_V_per_m2": 23.2, "asymmetry": 0.4}, "Te2": {"Vzz_1e21_V_per_m2": 18.8, "asymmetry": 0.66}}}, "ground_state": {"method": "r²SCAN+rVV10", "program": "our DFT code", "energy_above_hull_meV_per_atom": 0, "magnetic_order": "none"}, "notes_on_the_results": {"notes": ["By Löwdin's projections, Ni's d orbitals hold 8.91 electrons, and dxy + dx²−y² − (dxz + dyz)/2 − dz² is −0.04, with z along the axis of Vzz. These counts move charge from anions to cations, so they compare only between sites with like neighbours, and to about 0.03 electron. A positive imbalance makes Vzz more positive, but uneven p orbitals, which aren't counted, often outweigh it.", "At Ta, Te1 and Te2, a coarser mesh of k-points may change the gradient by up to a quarter, or by 0.04 × 10²¹ V/m² where it is small."]}, "run_times": {"this_property": ["Our DFT code, r²SCAN+rVV10 single point with electric field gradients, 2 runs (16 atoms): 21 s (560 k-points) and 43 s (240 k-points) on 16 vCPUs.", "Our DFT code, r²SCAN+rVV10 single point (16 atoms, 240 k-points): 66 s on 16 vCPUs (Intel Xeon).", "Together these used 35 vCPU-minutes."]}}